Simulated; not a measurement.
{"formula": "Na2Mn2O3", "space_group": "P4_32_12", "property": "band gap and magnetic moments under pressure", "method": {"name": "r²SCAN+U (U = 1.7 eV on Mn), from cells of slightly less and more volume with the shape and atoms relaxed, at 0 K", "program": "dft", "known_error": "In our tests of r²SCAN on nine mostly stiff crystals without moments, the gap's dE/d ln V was on average 1.0 eV from the measured one and its dE/dP 7 meV per GPa, though a soft crystal's error per GPa can be many times that, and those tests say nothing of a magnet's slopes."}, "notes": ["The remaining notes are on the crystal's structure and ground state.", "In our tests on oxides of divalent Mn or Ni, the gap in r²SCAN with a U was mostly too narrow, by up to 1.8 eV.", "r²SCAN+U can choose the wrong magnetic order, or give one to a crystal that really has none."], "caution": "Some of these results are doubtful; see the notes after them.", "values": {"gap_slope_with_pressure_meV_per_GPa": 13.5, "gap_slope_with_log_volume_eV": -0.99, "least_direct_gap_slope_with_log_volume_eV": -1.67, "log_moment_slope_with_log_volume": 0.13, "hydrostatic_bulk_modulus_GPa": 73.2}, "structure": {"cell": {"a": 6.384, "c": 9.256}, "sites": [["Na", "8b", 0.0208, 0.2373, 0.3637], ["Mn", "8b", 0.0402, 0.2582, 0.8862], ["O", "4a", 0.688, 0.688, 0], ["O", "8b", 0.0047, 0.2557, 0.1077]], "relaxed_in": "r²SCAN+U (U = 1.7 eV on Mn)", "starting_structure": "a measured one from the Crystallography Open Database"}, "ground_state": {"method": "r²SCAN+U", "program": "dft", "energy_above_hull_meV_per_atom": 0, "band_gap_eV": 1.28, "magnetic_order": "antiferromagnetic"}, "notes_on_the_results": {"notes": ["With 2% less and more volume (steps of 0.02 in ln V), and the shape and atoms relaxed, in the same magnetic order, the pressure changes by +1.52 and −1.41 GPa, which is a bulk modulus of 73.2 GPa. Each 1% of volume changes a by 0.30% and c by 0.39%.", "The r²SCAN+U gap changes by +21 meV when squeezed and by −19 meV when stretched, so dE/d ln V is −0.99 eV and dE/dP is 13.5 meV per GPa.", "The least direct gap changes by +35 meV when squeezed and by −32 meV when stretched, so its dE/d ln V is −1.67 eV and its dE/dP is 22.8 meV per GPa.", "The integral of the spin density's size, which is 1.36 μB per atom, changes by −0.27% when squeezed and by +0.25% when stretched, so d ln m/d ln V is 0.13.", "A slope of under 1 eV in the volume is within the method's error, so even its sign is unsure.", "The remaining notes are on the crystal's structure and ground state.", "Learned potentials relaxed some other structures of this formula and put them higher, and DFT didn't calculate them, so one may still be lower.", "The lowest calculated mixture of competing phases rests on the fitted energy of Mn, with which that metal's compounds are usually off by 0.1 eV for each of its atoms, and seldom by over 0.3. Alloys and other metal-rich compounds of Mn are left out in r²SCAN+U, and one of them might lower the mixture."]}, "run_times": {"this_property": ["r²SCAN+U relaxation in a fixed cell, 5 runs (28 atoms, 96 k-points, spin-polarised): from 42 s (1 step) to 95 s (4 steps) on 16 vCPUs (Intel Xeon), summing to 6.3 min.", "r²SCAN+U single point with band energies, 3 runs (28 atoms, 96 k-points, bands at 23 k-points, spin-polarised): 35 to 47 s each on 16 vCPUs (Intel Xeon), summing to 2.0 min.", "Together these used 2.2 vCPU-hours."]}}